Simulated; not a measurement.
{"formula": "Zn2(BO3)Br", "space_group": "R-3c", "property": "relaxed structure and formation energy", "method": {"name": "r²SCAN", "program": "dft", "known_error": "On oxides and halides in our tests, it missed measured formation enthalpies by 0.07 eV per atom and volumes by 1% on average. Its competing phases and elements may have used any of our builds. Put on one zero, their energies agreed within 0.13 meV per atom in nine of ten, but about one magnetic run in fifty ended in another state."}, "notes": ["A learned potential took the relaxation's first steps, and DFT finished it. No distortion of lower symmetry was looked for, except any that an order of spins or orbitals brings, so the crystal may be unstable against one.", "The hull is built from a list of measured and predicted phases of these elements, in the same method. Most of those were relaxed by a learned potential and then loosely by DFT, which in a few left the potential's cell as it was.", "Our list of phases has no other structure of this formula, so none was compared.", "The gap in r²SCAN is typically 20 to 30% too narrow, by our tests."], "structure": {"cell": {"a": 4.979, "c": 36.969}, "sites": [["Zn", "12c", 0, 0, 0.0654], ["B", "6a", 0, 0, 0.25], ["O", "18e", 0.2758, 0, 0.25], ["Br", "6b", 0, 0, 0]], "relaxed_in": "r²SCAN", "before_relaxation": {"source": "a calculated one, made by putting other elements into a structure from the Materials Project or the Crystallography Open Database and relaxing it with the learned potential PET-OMat", "space_group": "R-3c", "cell": {"a": 5.049, "c": 37.434}, "sites": [["Zn", "12c", 0, 0, 0.0654], ["B", "6a", 0, 0, 0.25], ["O", "18e", 0.2743, 0, 0.25], ["Br", "6b", 0, 0, 0]]}}, "values": {"formation_energy_eV_per_atom": -1.854, "energy_above_hull_meV_per_atom": 23, "cohesive_energy_eV_per_atom": 4.57, "band_gap_eV": 3.82, "gap_is_direct": true, "least_direct_gap_eV": 3.82, "density_g_per_cm3": 3.38, "volume_Å3_per_atom": 18.9, "magnetic_order": "none", "dimensions_of_bonding": 3, "is_polar": false, "nearest_neighbours_Å": {"B–O": 1.37, "Zn–O": 1.94, "Zn–Br": 2.42}, "neighbours": {"Zn": "3 O at 1.94 Å and 1 Br at 2.42 Å [ZnO₃Br tetrahedron]", "B": "3 O at 1.37 Å", "O": "1 B at 1.37 Å and 2 Zn at 1.94 Å", "Br": "2 Zn at 2.42 Å (180° apart)"}, "shortest_distances_of_other_pairs_Å": {"Zn–Zn": 3.16}, "lowest_mixture_of_other_formulas": [{"formula": "Zn4B6O13", "space_group": "I-43m", "share_of_atoms": 0.548, "formation_energy_eV_per_atom": -2.308, "structure_is_from": "the Materials Project"}, {"formula": "ZnO", "space_group": "P6_3mc", "share_of_atoms": 0.238, "formation_energy_eV_per_atom": -1.636, "structure_is_from": "the Materials Project"}, {"formula": "ZnBr2", "space_group": "I4_1/acd", "share_of_atoms": 0.214, "formation_energy_eV_per_atom": -1.044, "structure_is_from": "the Materials Project"}], "energy_above_that_mixture_meV_per_atom": 23}, "notes_on_the_results": {"notes": ["Through its 3 O and 1 Br, Zn shares corners with 4 Zn (Zn–O/Br–Zn 110 to 180°) and 3 B. Through its 3 O, B shares corners with 6 Zn.", "The formation energy is relative to hcp Zn, α-rhombohedral B, O₂ molecules and solid Br₂.", "No moments survive from a start with parallel spins.", "The band gap is direct, at Γ."]}, "run_times": {"relaxation_and_ground_state": ["r²SCAN single point, 2 runs (14 atoms): 11 s (49 k-points, spin-polarised) and 14 s (169 k-points) on 4 vCPUs (Intel Xeon).", "r²SCAN relaxation (14 atoms, 49 k-points, 5 steps): 13 s on 4 vCPUs (Intel Xeon).", "r²SCAN single point with band energies, 2 runs (14 atoms, 49 k-points): 9 s (bands at 3 k-points) and 19 s (bands at 38 k-points) on 4 vCPUs (Intel Xeon).", "Together these used 4.4 vCPU-minutes."]}}